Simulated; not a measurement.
{"formula": "La6RuAg2", "space_group": "P2_1/c", "property": "orbital make-up of the electronic states", "method": {"name": "r²SCAN, with Löwdin's projections of the states", "program": "our DFT code", "known_error": "In our tests on 61 crystals, our DFT code and VASP agreed within 0.05 eV on a centre and 1 point on a share nine times in ten, but another choice of orbitals often changes a share by 10 to 60% of itself, and typically moves a centre by 0.1 eV, or by 0.3 for an early metal's d and 0.7 for a metal's p."}, "notes": ["Our DFT code projects the states on free atoms' orbitals, made orthogonal by Löwdin's method, and our own script averages over energy, so counts and shares are approximate.", "A shell's centre is the mean energy of the middle 80% of its filled states, over all its element's atoms, and its marks are the means around their 10% and 90% points. Its count includes its share of the bonds, so a formally empty shell has one too.", "Energies are from the Fermi level, and states are counted down to −12 eV, or −17 for La 5d. A shell may have gaps between its marks, so its centre is a mean and needn't be a level. Weight in a distant band can pull a mark far out, and the centre too.", "Densities of states are of both spins, and are converged to about 5%, except beside narrow peaks and in dips. Those at the Fermi level are averaged over about 0.1 eV, so beside a steep edge they take in its tail.", "The rest of the states lies in shells that aren't named, such as most elements' outer s, or in no orbital, as between the atoms. Most metals' empty p shells aren't projected on, so their neighbours' counts and shares take in part of that weight.", "The d shell of La is wide enough to take in part of the neighbours' states, so its weight in the filled states and at the Fermi level can be too high.", "The f shell of La is empty in the free atom, so its count is mixed in from other states, and its weight in the filled states and at the Fermi level depends much on the projection."], "caution": "The crystal's structure or ground state is in some doubt; see the notes after the results.", "structure": {"cell": {"a": 6.578, "b": 9.56, "c": 10.788, "beta": 124.56}, "sites": [["La", "4e", 0.0525, 0.2001, 0.4667], ["La", "4e", 0.3664, 0.6647, 0.4633], ["La", "4e", 0.387, 0.0249, 0.28], ["Ru", "2a", 0, 0, 0], ["Ag", "4e", 0.0923, 0.0909, 0.7462]], "relaxed_in": "r²SCAN", "starting_structure": "a calculated one from the Alexandria database"}, "values": {"filled_shells": {"La 5d": {"electrons_per_atom": 2.3, "centre_eV": -1.33, "lower_mark_eV": -3.5, "upper_mark_eV": -0.2}, "La 4f": {"electrons_per_atom": 0.1, "centre_eV": -1.37, "lower_mark_eV": -3.7, "upper_mark_eV": -0.1}, "Ru 4d": {"electrons_per_atom": 7.3, "centre_eV": -2.23, "lower_mark_eV": -2.8, "upper_mark_eV": -1.4}, "Ag 4d": {"electrons_per_atom": 9.7, "centre_eV": -5.14, "lower_mark_eV": -5.3, "upper_mark_eV": -5.0}}, "states_at_the_fermi_level_per_eV_per_atom": 0.94, "mean_states_per_eV_per_atom_in_ranges_from_the_fermi_level": {"−1.5 to 0 eV": 0.91, "−0.3 to 0 eV": 0.93, "0 to 0.3 eV": 0.96, "0 to 1.5 eV": 1.32}, "shares_at_the_fermi_level_percent": {"La 5d": 71, "La 4f": 7, "Ru 4d": 4, "Ag 4d": 1, "the rest": 17}, "states_at_the_fermi_level_per_eV_per_atom_of_its_element": {"La 5d": 0.99, "La 4f": 0.1, "Ru 4d": 0.32, "Ag 4d": 0.05}}, "ground_state": {"method": "r²SCAN", "program": "our DFT code", "energy_above_hull_meV_per_atom": 42, "magnetic_order": "ferromagnetic", "kind_of_order_is_decided_in_this_method": false}, "notes_on_the_results": {"notes": ["Within 1.5 eV of the Fermi level the density of states, per eV and atom and averaged over about 0.1 eV, is highest (2.09) at the upper end of that range. Within 1.5 eV of the Fermi level it is lowest (0.82) at the lower end of that range.", "The remaining notes are on the crystal's structure and ground state.", "The magnetic order is undecided, since the lowest states are too close to rank with confidence. DFT often gives a metal weak moments that the real one lacks, so this one's may not be real."]}, "run_times": {"this_property": ["Our DFT code, r²SCAN single point with density of states, 2 runs (18 atoms, 560-point k-mesh for the density of states, spin-polarised): 11 min (288 k-points) and 11 min (96 k-points) on 16 vCPUs (AMD EPYC)."]}}